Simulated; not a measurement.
{"formula": "Ba3NiIr2O9", "space_group": "P6_3/mmc", "property": "magnetic moments under pressure", "method": {"name": "r²SCAN+U (U = 2.4 eV on Ni), from cells of slightly less and more volume with the shape and atoms relaxed, at 0 K", "program": "dft", "known_error": "In our tests of r²SCAN on three strongly magnetic metals, the net moment's fall with pressure was within 12% of the measured one in two of them, but three times too small in YFe₂, and in 29 crystals whose d ln m/d ln V was 1 or more, another meta-GGA found no magnetic order in half, and typically differed by a factor of two in the rest."}, "notes": ["The values leave out spin–orbit coupling.", "The remaining notes are on the crystal's structure and ground state.", "The magnetic orders were compared without spin–orbit coupling, which is strong on Ir, and can change which is lowest.", "r²SCAN+U can choose the wrong magnetic order, or give one to a crystal that really has none."], "caution": "The crystal's structure or ground state is in some doubt; see the notes after the results.", "values": {"log_moment_slope_with_log_volume": null, "hydrostatic_bulk_modulus_GPa": null}, "structure": {"cell": {"a": 5.765, "c": 14.234}, "sites": [["Ba", "2b", 0, 0, 0.25], ["Ba", "4f", "1/3", "2/3", 0.0856], ["Ni", "2a", 0, 0, 0], ["Ir", "4f", "1/3", "2/3", 0.6563], ["O", "6h", 0.5139, 0.0278, 0.25], ["O", "12k", 0.1706, 0.3412, 0.5824]], "relaxed_in": "r²SCAN+U (U = 2.4 eV on Ni)", "starting_structure": "a calculated one from the Materials Project"}, "ground_state": {"method": "r²SCAN+U", "program": "dft", "energy_above_hull_meV_per_atom": 10, "magnetic_order": "ferromagnetic"}, "notes_on_the_results": {"notes": ["Under pressure the cell's shape doesn't follow smoothly, so the numbers that follow may be far off, and don't count as results. With 2% less and more volume (steps of 0.02 in ln V), and the shape and atoms relaxed, in the same magnetic order, the pressure changes by +3.75 and −3.42 GPa, which is a bulk modulus of 179 GPa. Each 1% of volume changes a by 0.61% and c by −0.21%. The integral of the spin density's size, which is 0.41 μB per atom, changes by −0.04% when squeezed and by +0.05% when stretched, so d ln m/d ln V is 0.02. The net moment doesn't change.", "The remaining notes are on the crystal's structure and ground state.", "The Ir ions lie on a symmetry axis and, by a rough count from the net moment, may have their d level partly filled. Uniform strains that split it led to no clearly lower state, but no run started from a Jahn–Teller distortion that alternates from ion to ion. So r²SCAN+U could have missed a gap that needs such a distortion, or an order of the orbitals or charges.", "The crystal comes out as a metal with its U, which suits insulators: a U favours moments, and an order of charges or orbitals that would open a gap can be missed.", "Spin–orbit coupling takes the ground state's density of states at the Fermi level from 0.43 to 0.26 per eV per atom."]}, "run_times": {"this_property": ["r²SCAN+U relaxation in a fixed cell, 7 runs (30 atoms, 324 k-points, spin-polarised): from 68 s (2 steps) to 3.5 min (5 steps) on 16 vCPUs (AMD EPYC), summing to 15 min."]}}